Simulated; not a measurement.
{"formula": "CuBS2", "space_group": "I-42d", "property": "point defect", "of": {"defect": "interstitial B"}, "method": {"name": "HSE06 supercell at one k-point, with the atoms held where r²SCAN left them after a search in PBEsol, and corrected for its size", "program": "VASP 6.6.1, with our DFT code for the band gap and the permittivities, and pydefect 0.10.1 for the correction", "known_error": "This sort of defect wasn't checked systematically, but donors' levels deeper than 0.1 eV were 0.3 eV from measured ones on average, and anion vacancies' 0.5 eV."}, "notes": ["Only its likeliest places were calculated, so a lower one may have been missed. Only the nearest neighbours are listed, so longer bonds may be left out.", "The remaining notes are on the crystal's structure and ground state.", "r²SCAN puts Cu's and Ag's filled d levels too high, so such a compound's gap is typically 0.6 to 1.1 eV too narrow, and can close."], "caution": "Some of these results are doubtful; see the notes after them.", "structure": {"cell": {"a": 4.988, "c": 9.042}, "sites": [["Cu", "4a", 0, 0, 0], ["B", "4b", 0, 0, 0.5], ["S", "8d", 0.303, 0.25, 0.125]], "relaxed_in": "r²SCAN", "starting_structure": "a calculated one from the Materials Project"}, "values": {"host_band_gap_eV": 2.77, "stable_charges": [1, -1], "further_charges_may_be_stable": true, "transition_levels": [{"charges": "+1/-1", "above_valence_band_eV": 1.61, "below_conduction_band_eV": 1.16}]}, "ground_state": {"method": "r²SCAN", "program": "our DFT code", "energy_above_hull_meV_per_atom": 0, "magnetic_order": "none"}, "notes_on_the_results": {"notes": ["Charges from +3 to −3 were calculated, in a supercell of 64 atoms whose images lie 10.0 Å apart. There, at one mean-value k-point, away from Γ, VASP relaxed about 46 defect structures with PBEsol, and then, with r²SCAN, the best at each charge that the defect held. A relaxation stops, often at its first step in the second functional, once it is predicted to gain under 4 meV more in the first or 8 meV in the second, and that gain is counted. One that runs out of steps may have up to 50 meV left. The size correction (after Kumagai and Oba) uses a static permittivity of 9.0 to 9.2 by axis.", "VASP then ran HSE06 on five of the defect's structures and on the perfect cell, with the atoms held. Those are the states that were stable in r²SCAN or might become so, and the hybrid hasn't tested any other charge. The valence-band top is the perfect cell's highest level, moved by r²SCAN's step from its k-point to the true top, and the gap of 2.8 eV is HSE06's by our DFT code.", "As the Fermi level rises through the gap, the defect's charge goes from +1 to −1. (+1/−1) lies 1.61 eV above the valence-band top and 1.16 eV below the conduction-band bottom. It takes more than one electron at once (negative U), and there the charge 0 lies 0.31 eV higher.", "Counting from the valence-band top, the study from r²SCAN's energies, in the same gap, has (+1/−1) at 1.67 eV.", "At a charge of +1, it has 1 B at 1.60 Å and 2 S at 1.76 to 1.85 Å, and one B atom has moved 0.8 Å away from it. At a charge of −1, it has 2 B at 1.69 Å and 1 S at 1.72 Å, and one S atom has moved 1.2 Å away from it.", "Where this defect's charge is −2 or −3, an atom has left its site, or a carrier lies some way off, so the defect has no clear centre. The size correction's point charge is then put at whichever of several places, among the defect's parts, makes the correction largest. One point charge describes so extended a defect only roughly, so those energies and their levels are less sure.", "HSE06 often makes so wide a gap too narrow, by a few tenths of an eV or, in the widest, by over 2 eV, so levels may lie further from one edge or both than is given, and one just inside the true gap may be missed.", "The search started with this B in the crystal's open spaces, in a bond, and sharing a site with an atom of each element, though the outermost charges may have begun only in the open spaces. Where that left a charge with several likely forms, r²SCAN relaxed each, and chose among them. A lower form that none of the starts leads to isn't ruled out."]}, "run_times": {"this_property": ["Our DFT code, r²SCAN single point (8 atoms, 75 k-points): 4 s on 4 vCPUs (AMD EPYC).", "Our DFT code, HSE06 single point with band energies (8 atoms, 75 k-points, bands at 2 k-points): 20 s on 16 vCPUs (AMD EPYC).", "Our DFT code, r²SCAN single point with band energies (8 atoms, 6×6×6 k-mesh, bands at 4 k-points): 6 s on 4 vCPUs (AMD EPYC).", "Our DFT code, r²SCAN DFPT Γ-point phonons, permittivity and Born charges with their ground state (8 atoms, 128 k-points, 128-point k-mesh for the density and further k-points of its own for the field's response): 12 s on 16 vCPUs (AMD EPYC).", "pydefect, finite-size charge corrections, 55 runs: 2 to 4 s each on 4 vCPUs, summing to 2.5 min.", "Its runs, timed or not, include those on the perfect crystal, and the semilocal search for the defect's structures."]}}